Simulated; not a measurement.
{"formula": "CuPtSbS2", "space_group": "Cmc2_1", "property": "band gap", "method": {"name": "HSE06, without phonons or spin–orbit coupling, but for the values that name the coupling", "program": "dft", "known_error": "In our tests on nine compounds of Pd, Pt or Ir without moments, none an oxide, fluoride or chloride, HSE06 missed the measured gap by 0.3 eV on average, either way."}, "notes": ["HSE06's band edges were sought on its k-mesh, at points where the ground state's bands lie at or near their edges, and where its own levels pointed to a narrower gap. So a place that symmetry doesn't fix is usually taken from those bands, and is only rough.", "The change that spin–orbit coupling makes to the gap is from HSE06 made self-consistent with it.", "Coordinates of k are in the reciprocal axes of the conventional cell.", "The remaining notes are on the crystal's structure and ground state.", "r²SCAN puts Cu's and Ag's filled d levels too high, so such a compound's gap is typically 0.6 to 1.1 eV too narrow, and can close."], "structure": {"cell": {"a": 3.895, "b": 16.112, "c": 6.098}, "sites": [["Cu", "4a", 0, 0.0511, 0], ["Pt", "4a", 0, 0.3305, 0.012], ["Sb", "4a", 0, 0.2674, 0.4019], ["S", "4a", 0, 0.0792, 0.6331], ["S", "4a", 0, 0.3902, 0.6425]], "relaxed_in": "r²SCAN", "starting_structure": "a calculated one, made by putting other elements into a structure from the Materials Project or the Crystallography Open Database and relaxing it with the learned potential PET-OMat"}, "values": {"band_gap_eV": 0.41, "gap_type": "indirect", "valence_top_at": "zone-boundary point k = (0, 1, 0)", "conduction_bottom_at": "near k = (0.37, 0, 0.4)", "least_direct_gap_eV": 1.02, "least_direct_gap_at": "near k = (0, 1, 0.36)", "band_gap_with_spin_orbit_eV": 0.4, "least_direct_gap_with_spin_orbit_eV": 1.05}, "ground_state": {"method": "r²SCAN", "program": "dft", "energy_above_hull_meV_per_atom": 0, "band_gap_eV": 0.0, "band_gap_with_spin_orbit_eV": 0.0, "magnetic_order": "none"}, "run_times": {"this_property": ["HSE06 single point with band energies, 2 runs (10 atoms): 36 s (48 k-points, bands at 7 k-points) and 70 s (135 k-points, bands at 11 k-points) on 16 vCPUs (AMD EPYC).", "HSE06 single point, 2 runs (10 atoms): 27 s (48 k-points) and 2.4 min (135 k-points) on 16 vCPUs (AMD EPYC).", "HSE06+SOC single point with band energies (10 atoms, 48 k-points, bands at 2 k-points): 3.7 min on 16 vCPUs (AMD EPYC).", "Together these used 2.2 vCPU-hours."]}}